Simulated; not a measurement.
{"formula": "Ba2ZnGa3Al4", "space_group": "P-4m2", "property": "Bader charges", "method": {"name": "r²SCAN, with Bader's analysis of the density", "program": "our DFT code", "known_error": "In our tests on over 100 crystals, our DFT code's and VASP's mean charges of an element differed by 0.01 e in the median, and by about 0.3 e at most, in perchlorates, where our DFT code's match a calculation with all the electrons."}, "notes": ["Sites are numbered by element in the order of the structure's list, and are given only where an element's atoms differ by 0.05 e or more.", "A Bader charge is not an oxidation state: in a salt it's usually smaller, and in an alloy it also counts how the atoms share the space.", "Our own script averages the atoms' charges, and gives any maximum of the density on a bond between two like atoms of a non-metal or metalloid to those atoms.", "Electrons between the atoms, as in an electride, count as an atom's unless the density has a maximum there."], "values": {"mean_charges_e": {"Ba": 1.16, "Zn": -0.72, "Ga": -1.43, "Al": 0.67}, "charges_of_unlike_sites_e": {"Ga1": -1.12, "Ga2": -1.59, "Al1": 0.72, "Al2": 0.71, "Al3": 0.63}, "mean_basin_volumes_Å3": {"Ba": 26.1, "Zn": 22.5, "Ga": 28.3, "Al": 16.4}}, "structure": {"cell": {"a": 4.505, "c": 11.094}, "sites": [["Ba", "2g", 0, 0.5, 0.2479], ["Zn", "1a", 0, 0, 0], ["Ga", "1b", 0.5, 0.5, 0], ["Ga", "2g", 0, 0.5, 0.6328], ["Al", "1c", 0.5, 0.5, 0.5], ["Al", "1d", 0, 0, 0.5], ["Al", "2g", 0, 0.5, 0.8742]], "relaxed_in": "r²SCAN", "starting_structure": "a calculated one from the Alexandria database"}, "ground_state": {"method": "r²SCAN", "program": "our DFT code", "energy_above_hull_meV_per_atom": 18, "magnetic_order": "none"}, "run_times": {"this_property": ["Our DFT code, r²SCAN single point with Bader charges (10 atoms, 384 k-points): 31 s on 4 vCPUs (AMD EPYC)."]}}